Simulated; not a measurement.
{"formula": "Cs3Rb(SeO3)2", "space_group": "P-3m1", "property": "electric field gradients and quadrupole couplings", "method": {"name": "r²SCAN+rVV10", "program": "dft", "known_error": "In our tests on 74 crystals, 83 quadrupole couplings of various elements lay typically 10% from the measured ones, and within 25% four times in five, though small ones can be far off."}, "notes": ["The gradients are for atoms at rest. Vzz is the tensor's principal value of largest size. A coupling is the size of eQVzz/h, for the isotope's tabulated quadrupole moment Q (Stone, IAEA, INDC(NDS)-0833, 2021). A site's number counts its element's sites in the structure's order.", "The remaining notes are on the crystal's structure and ground state.", "The gap in r²SCAN+rVV10 is typically 20 to 30% too narrow, by our tests."], "values": {"sites": {"Cs1": {"Vzz_1e21_V_per_m2": -9.84, "asymmetry": 0.0, "isotope": "133Cs", "quadrupole_coupling_size_MHz": 0.816, "highest_NQR_line_MHz": 0.175}, "Cs2": {"Vzz_1e21_V_per_m2": 4.8, "asymmetry": 0.0, "isotope": "133Cs", "quadrupole_coupling_size_MHz": 0.399, "highest_NQR_line_MHz": 0.085}, "Rb": {"Vzz_1e21_V_per_m2": -1.16, "asymmetry": 0.0, "Vzz_axis": "along c", "isotope": "87Rb", "quadrupole_coupling_size_MHz": 3.76, "highest_NQR_line_MHz": 1.88}, "Se": {"Vzz_1e21_V_per_m2": -32.2, "asymmetry": 0.0}, "O": {"Vzz_1e21_V_per_m2": 13.5, "asymmetry": 0.1, "isotope": "17O", "quadrupole_coupling_size_MHz": 8.33, "highest_NQR_line_MHz": 2.49}}}, "structure": {"cell": {"a": 6.447, "c": 7.745}, "sites": [["Cs", "1a", 0, 0, 0], ["Cs", "2d", "1/3", "2/3", 0.3447], ["Rb", "1b", 0, 0, 0.5], ["Se", "2d", "1/3", "2/3", 0.8143], ["O", "6i", 0.1959, 0.8041, 0.7212]], "relaxed_in": "r²SCAN+rVV10", "starting_structure": "a calculated one from the Alexandria database"}, "ground_state": {"method": "r²SCAN+rVV10", "program": "dft", "energy_above_hull_meV_per_atom": 0, "magnetic_order": "none"}, "run_times": {"this_property": ["r²SCAN+rVV10 single point with electric field gradients (12 atoms, 144 k-points): 20 s on 4 vCPUs (Intel Xeon)."]}}